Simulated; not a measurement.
{"formula": "Cd2SeS", "space_group": "P3m1", "property": "point defect", "of": {"defect": "Cd vacancy", "site": ["Cd", "1b", "1/3", "2/3", 0.4787]}, "method": {"name": "r²SCAN+rVV10 supercell at one k-point, searched from several starting structures in PBEsol, corrected for its size, and set against HSE06's band edges", "program": "VASP 6.6.1, with our DFT code for the band edges and the permittivity, and pydefect 0.10.1 for the correction", "known_error": "This sort of defect wasn't checked systematically, but donors' levels deeper than 0.1 eV were 0.4 eV from measured ones on average, and anion vacancies' 0.6 eV, and localised holes were up to 0.8 eV too deep; formation energies were 0.5 eV off for Schottky and Frenkel pairs, nearly all in halides, and a like calculation of neutral oxygen vacancies was 0.8 eV off."}, "notes": ["Charges from +4 to −2 were calculated, in a supercell of 48 atoms whose images lie 10.9 Å apart. There, at one mean-value k-point, away from Γ, VASP relaxed 43 defect structures with PBEsol, and then, with r²SCAN+rVV10, the best at each charge that the defect held. A relaxation stops, often at its first step in the second functional, once it is predicted to gain under 4 meV more in the first or 8 meV in the second, and that gain is counted. One that runs out of steps may have up to 50 meV left. The size correction (after Kumagai and Oba) uses a static permittivity of 9.1 to 9.6 by axis. Of two sites it is on the one that is lowest at a charge of −2, by 0.09 eV in PBEsol. Its other charges were started only there, and on another site its levels may differ.", "At a charge of 0 or above, the vacancy's holes can bond the anions around it in many ways. So further starting structures brought those anions together, or moved one towards the empty site. The most promising new structures, if any, were also relaxed in r²SCAN+rVV10, and count where it finds them clearly lower. A still lower one isn't ruled out.", "The remaining notes are on the crystal's structure and ground state.", "The gap in r²SCAN+rVV10 is typically 20 to 30% too narrow, by our tests."], "caution": "Some of these results are doubtful; see the notes after them.", "structure": {"cell": {"a": 4.227, "c": 6.896}, "sites": [["Cd", "1a", 0, 0, 0], ["Cd", "1b", "1/3", "2/3", 0.4787], ["Se", "1a", 0, 0, 0.6162], ["S", "1b", "1/3", "2/3", 0.111]], "relaxed_in": "r²SCAN+rVV10", "starting_structure": "a calculated one from the Materials Project"}, "values": {"host_band_gap_eV": 1.73, "stable_charges": [2, -1, -2], "further_charges_may_be_stable": true, "transition_levels": [{"charges": "+2/-1", "above_valence_band_eV": null, "below_conduction_band_eV": null}, {"charges": "-1/-2", "above_valence_band_eV": 1.04, "below_conduction_band_eV": 0.7, "kind": "hole localised at the defect"}], "formation_energy_with_fermi_level_at_valence_band_top_eV": {"+4": 2.35, "+3": 1.75, "+2": 1.54, "0": 2.27, "-1": 2.61, "-2": 3.64}, "formation_energy_with_fermi_level_in_mid_gap_eV": 1.74, "growth_for_these_energies": {"favours_the_defect": "most", "chemical_potentials_from_elements_at_0_K_eV": {"Cd": -1.45}, "in_equilibrium_with": ["the phases into which the crystal would decompose, in its place", "elemental Se", "solid CdSe from the Materials Project"]}, "opposite_growth": {"chemical_potentials_from_elements_at_0_K_eV": {"Cd": 0.0}, "in_equilibrium_with": ["the phases into which the crystal would decompose, in its place", "elemental Cd"], "adds_to_formation_energy_eV": 1.45}, "unpaired_electrons": {"+2": 0, "-1": 1, "-2": 0}, "capture_of_a_carrier": {"charge_before": -1, "captures": "electron", "zero_phonon_line_eV": 0.7, "relaxation_energy_eV": 0.35, "mean_phonon_energy_meV": 15, "huang_rhys_factor": 23.2, "classical_barrier_to_nonradiative_capture_eV": 0.08, "emission_peak_if_radiative_eV": 0.35, "emission_width_at_300_K_eV": 0.32}}, "ground_state": {"method": "r²SCAN+rVV10", "program": "our DFT code", "energy_above_hull_meV_per_atom": 7, "magnetic_order": "none"}, "notes_on_the_results": {"notes": ["Aligned by the mean electrostatic potential, HSE06's valence-band top lies 0.30 eV below r²SCAN+rVV10's, and its conduction-band bottom 0.25 eV above r²SCAN+rVV10's, whose gap is 1.18 eV with the supercell's settings. Unless it is said below, a deep level stays put while those edges move, so its depth changes by that edge's shift.", "The level (+2/−1) isn't settled, since if the localised hole comes out too deep, it comes out too near the valence band. The crossing (+2/−2) doesn't depend on that, and lies 0.53 eV above the valence-band top. At the level (−1/−2) the hole is localised on a single Se (one with 3 Cd neighbours). Its energy is taken from the orbital that it empties, in the distorted cell with that orbital filled, since r²SCAN would spread it out, and moves with the valence-band top from r²SCAN to HSE06.", "At a charge of −2, its nearest S (at first 2.54 Å away) moves about 0.1 Å inwards, and its 3 nearest Se (at first 2.62 Å away) move about 0.35 Å inwards. At a charge of +2, one Se atom nearby moves 3.2 Å, into the empty site, and then has 1 S at 2.51 Å and 2 Se at 2.54 Å. At a charge of −1 the defect has the localised hole. 59% of its orbital is on one Se. The Se's 3 bonds to Cd, of 2.58 to 2.61 Å, lengthen by between 0.06 and 0.09 Å. The Se moves 0.34 Å relative to those neighbours.", "At a charge of 0 it or the atoms near it can rearrange, but the best such structure that was found misses being stable by 0.02 eV where it comes nearest: its nearest S (at first 2.54 Å away) moves about 0.15 Å inwards, and its 3 nearest Se (at first 2.62 Å away) move by 0.3 to 0.7 Å inwards, and two Se have formed a bond of 2.42 Å.", "These energies put the crystal 7 meV per atom above its competing phases of other formulas, which is within the functional's error, so it is taken as level with them, which narrows the chemical potentials' range or fixes them.", "At a charge of −1 the defect can capture an electron from the conduction-band bottom, which frees 0.70 eV. The atoms then move, by 5.6 amu^½ Å in mass-weighted distance, and give 0.35 eV to phonons, so the emission peaks at 0.35 eV. Of that relaxation, 0.08 eV is the correction for the cell's size, mostly for the ions' polarisation beyond it. The motion and its forces are only those within the cell. By the forces that set off that motion, the phonons' mean energy is 15 meV, and so the Huang–Rhys factor is 23. That makes the band 0.17 eV wide at half its height in the cold, and 0.32 eV at 300 K. The two states' parabolas cross 0.08 eV up, which is the classical barrier to capture without light. Any error in HSE06's gap passes into these energies. Stiff modes rule the phonons' mean energy, so the Huang–Rhys factor is a lower bound. In our tests in GaN, this method's emission peaks were 0.15 to 0.9 eV too low.", "These numbers aren't settled, and are only for information. Counted from the valence-band top, the runs put the level (+2/−1) at 0.36 eV.", "The size correction reaches 2.2 eV, so the energy at a charge of +4 is less sure. At a charge of +2 it has in effect become Se on Cd's site beside a vacancy of Se. No barrier to that change was calculated, so a plain vacancy may persist, with other levels. Only the nearest neighbours are listed, so longer bonds may be left out."]}, "run_times": {"this_property": ["Our DFT code, r²SCAN single point, 2 runs (4 atoms): 7 s (144 k-points) and 11 s (450 k-points) on 4 vCPUs (AMD EPYC).", "Our DFT code, r²SCAN single point with band energies, 3 runs (4 atoms): from 7 s (144 k-points, bands at 3 k-points) to 11 s (240 k-points, bands at 4 k-points) on 4 vCPUs (AMD EPYC), summing to 28 s.", "Our DFT code, HSE06 single point (4 atoms, 196 k-points): 14 s on 16 vCPUs (AMD EPYC).", "Our DFT code, r²SCAN DFPT Γ-point phonons, permittivity and Born charges with their ground state (4 atoms, 243 k-points, further k-points of its own for the field's response): 39 s on 16 vCPUs (AMD EPYC).", "pydefect, finite-size charge corrections, 49 runs: 2 to 4 s each on 4 vCPUs, summing to 1.9 min.", "Its runs, timed or not, include those on the perfect crystal, and any on an element, but not those behind its hull of competing phases."]}}